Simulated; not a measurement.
{"material": "amorphous Al₀.₅Hf₀.₅O₁.₂₇N₀.₃₂ on Si", "family": "amorphous insulators on silicon, germanium and other cubic channels", "design": {"channel": "Si", "host": "Hf", "guest": "Al", "share": 0.5, "nitrogen": 0.2}, "what": "one periodic stack of amorphous Al₀.₅Hf₀.₅O₁.₂₇N₀.₃₂ and Si(001), with two interfaces", "formula": "Al24Hf24N18O73Si88", "method": "A stack is periodic, with two abrupt interfaces on Si(001), and has no native oxide, interlayer, hydrogen or fixed charge. The insulator has just enough extra anions to take the electrons of the faces' cut bonds. The insulator was melted and quenched between the faces by the learned potential PET-MAD, with every mass set to 25 u, under restraints that keep the channel whole, its back bonds free of anions, the anions apart and the film unpolarised. Then r²SCAN relaxed it for up to about eight steps at one k-point, with the channel's inner planes held, and lined up the two sides by the potentials at their atoms. The insulator's edges are medians over 6 cells of the glass alone, which PET-MAD quenched and r²SCAN relaxed. They are from PBE0 with 1/ε∞ of exact exchange, in one snapshot of PET-MAD's zero-point and 300 K vibrations. The channel's edges are HSE06's at r²SCAN's lattice, with the valence edge raised as spin–orbit coupling raises r²SCAN's. The code is our DFT code, but for the channel's lattice and spin–orbit shift and the glass's ε∞, which are VASP's.", "check_against_measurements": {"summary": "This method failed its check, against internal photoemission from one group on 12 channels and photoemission from seven groups on silicon. Between channels, a change in the insulator's conduction edge over the channel's valence edge was 0.68 eV off (root mean square), where 0.5 was allowed and predicting no change gives 0.70. A change of insulator was 0.69 eV off for electrons, against 0.64, and 0.87 for holes, against 0.92. Without silica, both were about twice as far off as predicting no change. Against internal photoemission, the conduction edges of insulators other than silica lay 0.5 eV too low on silicon, on average, and 0.5 eV too high on germanium. Barriers for holes were 0.7 eV too high on average, and Al₂O₃'s and HfO₂'s on silicon 0.9 to 2.3 eV too high. Nine of the alloy channels weren't compared, SiGe among them. The channel's gap, which the barrier for electrons subtracts, is unchecked, as are the density, the permittivity and the bonds.", "properties": {}}, "caveats": ["The potential feels no long-range field, and it sets where the ions near the interface end up, and so the interface's dipole. Melting eight pairs again in r²SCAN moved their mean barriers by up to 0.7 eV, and the standard errors leave that out.", "A stack has a gap if r²SCAN gives it over 0.3 eV at its one k-point. The others are averaged in, and the mean is unsound if they are the majority.", "By our own rule, a cell is partly crystallised if its cations' strongest Bragg peak is over half a perfect crystal's. Glassy ones have 0.15 to 0.4 of it, and some lie between.", "The hybrid's gaps of these glasses can miss those of real films by about 2 eV either way. Silica's is 9.9 eV against a measured 8.9 (Afanas'ev and Stesmans, 2000)."], "against_photoemission": "This very pair wasn't compared. In the check's Al₂Hf₂O₇ on Si, the insulator's conduction edge over the channel's valence edge is 0.76 eV below one group's measured value, and the barrier for holes is 1.77 eV above one group's measured value. Nitrogen moves the valence edge, and this design may miss by another amount.", "this_stack": {"electron_barrier_ev": 0.473, "hole_barrier_ev": 3.918, "r2scan_gap_at_one_k_point_ev": 0.663}, "mean_of_all_stacks": {"electron_barrier_ev": 1.134, "hole_barrier_ev": 3.261, "percent_with_a_gap": 80.0}, "partly_crystallised": false, "strongest_bragg_peak_of_the_cations": 0.246, "mean_atom_of_the_channel_faces": {"bonds_to_insulator_anions": 2.062, "bonds_to_insulator_cations": 0.25, "bonds_along_the_face": 0.0, "share_with_under_four_bonds": 0.0}, "largest_force_left_ev_angstrom": 0.109, "quench_ps": 13.8, "structure_from_learned_potential": {"lattice_angstrom": [[10.88, 0.0, 0.0], [0.0, 10.88, 0.0], [0.0, 0.0, 30.307]], "sites_fractional": [["Si", 0.9711, 0.9849, 0.4487], ["Si", 0.274, 0.2737, 0.4506], ["Si", 0.0311, 0.5253, 0.4458], ["Si", 0.237, 0.7354, 0.4531], ["Si", 0.5184, 0.0352, 0.4601], ["Si", 0.7207, 0.2357, 0.4473], ["Si", 0.4779, 0.4916, 0.4542], ["Si", 0.7753, 0.7689, 0.4492], ["Si", 0.13, 0.3737, 0.4042], ["Si", 0.3805, 0.1276, 0.4074], ["Si", 0.1238, 0.8766, 0.4075], ["Si", 0.3738, 0.6278, 0.406], ["Si", 0.6153, 0.3814, 0.4051], ["Si", 0.8646, 0.1248, 0.4035], ["Si", 0.6196, 0.8807, 0.4112], ["Si", 0.8811, 0.6298, 0.4032], ["Si", 0.9976, 0.2497, 0.3605], ["Si", 0.252, 0.0014, 0.3621], ["Si", 0.0051, 0.7542, 0.3587], ["Si", 0.2523, 0.502, 0.3593], ["Si", 0.4989, 0.2513, 0.3594], ["Si", 0.7438, 0.996, 0.36], ["Si", 0.5007, 0.7541, 0.3622], ["Si", 0.7502, 0.5001, 0.3607], ["Si", 0.125, 0.125, 0.3141], ["Si", 0.375, 0.375, 0.3141], ["Si", 0.125, 0.625, 0.3141], ["Si", 0.375, 0.875, 0.3141], ["Si", 0.625, 0.125, 0.3141], ["Si", 0.875, 0.375, 0.3141], ["Si", 0.625, 0.625, 0.3141], ["Si", 0.875, 0.875, 0.3141], ["Si", 0.0, 0.0, 0.2692], ["Si", 0.25, 0.25, 0.2692], ["Si", 0.0, 0.5, 0.2692], ["Si", 0.25, 0.75, 0.2692], ["Si", 0.5, 0.0, 0.2692], ["Si", 0.75, 0.25, 0.2692], ["Si", 0.5, 0.5, 0.2692], ["Si", 0.75, 0.75, 0.2692], ["Si", 0.125, 0.375, 0.2244], ["Si", 0.375, 0.125, 0.2244], ["Si", 0.125, 0.875, 0.2244], ["Si", 0.375, 0.625, 0.2244], ["Si", 0.625, 0.375, 0.2244], ["Si", 0.875, 0.125, 0.2244], ["Si", 0.625, 0.875, 0.2244], ["Si", 0.875, 0.625, 0.2244], ["Si", 0.0, 0.25, 0.1795], ["Si", 0.25, 0.0, 0.1795], ["Si", 0.0, 0.75, 0.1795], ["Si", 0.25, 0.5, 0.1795], ["Si", 0.5, 0.25, 0.1795], ["Si", 0.75, 0.0, 0.1795], ["Si", 0.5, 0.75, 0.1795], ["Si", 0.75, 0.5, 0.1795], ["Si", 0.125, 0.125, 0.1346], ["Si", 0.375, 0.375, 0.1346], ["Si", 0.125, 0.625, 0.1346], ["Si", 0.375, 0.875, 0.1346], ["Si", 0.625, 0.125, 0.1346], ["Si", 0.875, 0.375, 0.1346], ["Si", 0.625, 0.625, 0.1346], ["Si", 0.875, 0.875, 0.1346], ["Si", 0.0029, 0.0008, 0.0868], ["Si", 0.251, 0.2492, 0.0862], ["Si", 0.0007, 0.5005, 0.0872], ["Si", 0.2427, 0.7605, 0.0902], ["Si", 0.4919, 0.0035, 0.0869], ["Si", 0.7578, 0.245, 0.0923], ["Si", 0.5041, 0.4954, 0.092], ["Si", 0.7522, 0.752, 0.09], ["Si", 0.1202, 0.3676, 0.0403], ["Si", 0.3733, 0.131, 0.0353], ["Si", 0.1339, 0.8887, 0.0376], ["Si", 0.3704, 0.624, 0.0544], ["Si", 0.637, 0.371, 0.0499], ["Si", 0.8813, 0.1332, 0.0433], ["Si", 0.624, 0.8733, 0.0469], ["Si", 0.8797, 0.6386, 0.0423], ["Si", 0.9969, 0.2462, 0.9884], ["Si", 0.219, 0.0397, 0.9819], ["Si", 0.0292, 0.7401, 0.9954], ["Si", 0.2408, 0.52, 0.0064], ["Si", 0.5375, 0.2422, 0.9995], ["Si", 0.7332, 0.0213, 0.0056], ["Si", 0.5, 0.7301, 0.0088], ["Si", 0.7795, 0.4789, 0.0057], ["O", 0.3209, 0.7841, 0.7758], ["N", 0.7644, 0.5293, 0.5631], ["O", 0.131, 0.4156, 0.8106], ["O", 0.8227, 0.9682, 0.6465], ["Al", 0.8837, 0.4337, 0.9284], ["O", 0.2122, 0.96, 0.5582], ["Hf", 0.8668, 0.3826, 0.5362], ["O", 0.7298, 0.4761, 0.9527], ["O", 0.4408, 0.6158, 0.8185], ["O", 0.911, 0.4144, 0.9894], ["O", 0.0825, 0.6527, 0.7362], ["O", 0.4087, 0.3139, 0.7183], ["Al", 0.3823, 0.6832, 0.7287], ["Al", 0.0805, 0.582, 0.5328], ["N", 0.9829, 0.7462, 0.8344], ["Hf", 0.5448, 0.338, 0.7644], ["O", 0.845, 0.5007, 0.8751], ["Al", 0.5743, 0.8788, 0.7103], ["O", 0.563, 0.6205, 0.9815], ["N", 0.2454, 0.7287, 0.8969], ["O", 0.1051, 0.1354, 0.9788], ["N", 0.6357, 0.1313, 0.9811], ["O", 0.0044, 0.7843, 0.9443], ["O", 0.6704, 0.047, 0.5723], ["Al", 0.5602, 0.4886, 0.948], ["O", 0.6137, 0.1859, 0.7322], ["O", 0.2983, 0.787, 0.4976], ["Al", 0.1923, 0.5882, 0.9276], ["N", 0.8167, 0.6756, 0.7227], ["O", 0.7988, 0.3199, 0.4818], ["Al", 0.2693, 0.4875, 0.7945], ["Hf", 0.472, 0.1526, 0.6853], ["O", 0.3102, 0.0654, 0.6624], ["O", 0.079, 0.1255, 0.6798], ["Hf", 0.608, 0.8862, 0.6052], ["Al", 0.9026, 0.1462, 0.8848], ["N", 0.948, 0.2613, 0.931], ["N", 0.9708, 0.8826, 0.7525], ["O", 0.7467, 0.6926, 0.4948], ["O", 0.1938, 0.3307, 0.6784], ["O", 0.5386, 0.7377, 0.7459], ["O", 0.5153, 0.5238, 0.896], ["O", 0.6937, 0.76, 0.569], ["O", 0.5994, 0.776, 0.6624], ["O", 0.6305, 0.4061, 0.8228], ["Al", 0.608, 0.1751, 0.5391], ["Hf", 0.6465, 0.6069, 0.6957], ["O", 0.5863, 0.0169, 0.6634], ["O", 0.9869, 0.0055, 0.5832], ["Hf", 0.9715, 0.279, 0.6868], ["N", 0.2504, 0.9951, 0.9251], ["O", 0.2065, 0.2438, 0.8806], ["O", 0.2098, 0.4898, 0.5527], ["O", 0.7151, 0.5008, 0.6481], ["Al", 0.7559, 0.5103, 0.8271], ["O", 0.8975, 0.7037, 0.6333], ["Al", 0.8687, 0.5433, 0.6214], ["O", 0.5056, 0.3421, 0.9618], ["O", 0.5132, 0.5591, 0.5871], ["O", 0.2887, 0.5118, 0.6398], ["N", 0.2233, 0.2194, 0.5012], ["Hf", 0.9018, 0.8265, 0.6813], ["Hf", 0.6084, 0.4, 0.6016], ["O", 0.4527, 0.9937, 0.5067], ["O", 0.4588, 0.9806, 0.7323], ["Hf", 0.8398, 0.1104, 0.5954], ["Hf", 0.0477, 0.0488, 0.7425], ["Al", 0.6193, 0.6179, 0.5419], ["Al", 0.2386, 0.9148, 0.6801], ["Al", 0.5574, 0.7344, 0.8091], ["O", 0.871, 0.879, 0.4638], ["O", 0.9915, 0.4912, 0.5804], ["O", 0.8266, 0.2088, 0.6521], ["Al", 0.3291, 0.4434, 0.692], ["O", 0.1144, 0.1427, 0.7934], ["N", 0.6239, 0.1443, 0.4793], ["N", 0.3702, 0.3878, 0.4722], ["O", 0.2125, 0.9557, 0.7375], ["O", 0.4585, 0.5799, 0.6849], ["Al", 0.2061, 0.186, 0.6487], ["N", 0.0674, 0.4892, 0.9045], ["O", 0.4947, 0.2887, 0.5556], ["O", 0.5357, 0.5585, 0.4974], ["N", 0.7375, 0.9116, 0.728], ["O", 0.8913, 0.5108, 0.7936], ["N", 0.3872, 0.054, 0.8216], ["Al", 0.075, 0.3213, 0.8943], ["Al", 0.4937, 0.4769, 0.8448], ["Al", 0.6741, 0.0539, 0.9293], ["O", 0.0861, 0.8752, 0.6609], ["O", 0.4125, 0.8175, 0.9776], ["O", 0.023, 0.0513, 0.4921], ["Hf", 0.7478, 0.0766, 0.699], ["O", 0.7404, 0.1008, 0.8783], ["O", 0.533, 0.2783, 0.6435], ["Hf", 0.5537, 0.9986, 0.8444], ["O", 0.3344, 0.7827, 0.6826], ["O", 0.3971, 0.3891, 0.8086], ["N", 0.9694, 0.456, 0.664], ["O", 0.6335, 0.4673, 0.7379], ["Hf", 0.1121, 0.7825, 0.7822], ["O", 0.1363, 0.6295, 0.9849], ["O", 0.3002, 0.5008, 0.9574], ["O", 0.988, 0.4811, 0.4962], ["O", 0.8907, 0.1438, 0.7335], ["O", 0.1353, 0.6242, 0.4706], ["O", 0.7237, 0.2731, 0.5684], ["N", 0.1971, 0.2528, 0.5939], ["Hf", 0.808, 0.7977, 0.778], ["Hf", 0.1116, 0.1213, 0.5435], ["Hf", 0.3775, 0.8604, 0.9182], ["N", 0.4448, 0.8339, 0.5851], ["Hf", 0.0163, 0.5562, 0.8431], ["O", 0.9547, 0.2305, 0.5615], ["Al", 0.8341, 0.6968, 0.545], ["O", 0.1893, 0.8938, 0.8323], ["O", 0.3005, 0.5372, 0.7402], ["O", 0.9902, 0.349, 0.7462], ["Al", 0.3547, 0.8921, 0.5368], ["Hf", 0.3205, 0.3427, 0.5367], ["O", 0.5388, 0.9795, 0.9085], ["N", 0.9971, 0.7262, 0.5454], ["O", 0.962, 0.2668, 0.8479], ["O", 0.6523, 0.8794, 0.8102], ["Al", 0.3193, 0.7242, 0.8386], ["Al", 0.3472, 0.9536, 0.7732], ["Hf", 0.218, 0.0795, 0.8592], ["Hf", 0.1403, 0.4284, 0.6157], ["Hf", 0.0674, 0.845, 0.8866], ["Al", 0.0403, 0.2887, 0.798], ["O", 0.7818, 0.9641, 0.958], ["O", 0.6996, 0.657, 0.8136], ["O", 0.2194, 0.7212, 0.6008], ["O", 0.0175, 0.0257, 0.8773], ["Hf", 0.3844, 0.681, 0.6231], ["O", 0.457, 0.8221, 0.8516], ["Hf", 0.0846, 0.8382, 0.5879], ["Hf", 0.9508, 0.5387, 0.7288], ["O", 0.1975, 0.6243, 0.8184]]}, "structure_after_r2scan": {"lattice_angstrom": [[10.88, 0.0, 0.0], [0.0, 10.88, 0.0], [0.0, 0.0, 30.307]], "sites_fractional": [["Si", 0.9693, 0.9797, 0.4468], ["Si", 0.2711, 0.2698, 0.449], ["Si", 0.0284, 0.5225, 0.4442], ["Si", 0.2349, 0.7312, 0.4516], ["Si", 0.5171, 0.0308, 0.4586], ["Si", 0.7192, 0.2314, 0.4457], ["Si", 0.4758, 0.4865, 0.4532], ["Si", 0.7738, 0.7658, 0.448], ["Si", 0.1272, 0.3704, 0.4034], ["Si", 0.3792, 0.1246, 0.4068], ["Si", 0.123, 0.8736, 0.4069], ["Si", 0.3731, 0.6246, 0.4058], ["Si", 0.614, 0.3783, 0.4049], ["Si", 0.8639, 0.1219, 0.403], ["Si", 0.6177, 0.877, 0.4109], ["Si", 0.8787, 0.6272, 0.4024], ["Si", 0.9956, 0.2473, 0.3596], ["Si", 0.2507, 0.9994, 0.3613], ["Si", 0.0037, 0.7521, 0.3582], ["Si", 0.2506, 0.5002, 0.3589], ["Si", 0.4978, 0.2497, 0.3588], ["Si", 0.7424, 0.9938, 0.3595], ["Si", 0.4991, 0.7517, 0.3615], ["Si", 0.7481, 0.4977, 0.3601], ["Si", 0.125, 0.125, 0.3141], ["Si", 0.375, 0.375, 0.3141], ["Si", 0.125, 0.625, 0.3141], ["Si", 0.375, 0.875, 0.3141], ["Si", 0.625, 0.125, 0.3141], ["Si", 0.875, 0.375, 0.3141], ["Si", 0.625, 0.625, 0.3141], ["Si", 0.875, 0.875, 0.3141], ["Si", 0.0, 0.0, 0.2692], ["Si", 0.25, 0.25, 0.2692], ["Si", 0.0, 0.5, 0.2692], ["Si", 0.25, 0.75, 0.2692], ["Si", 0.5, 0.0, 0.2692], ["Si", 0.75, 0.25, 0.2692], ["Si", 0.5, 0.5, 0.2692], ["Si", 0.75, 0.75, 0.2692], ["Si", 0.125, 0.375, 0.2244], ["Si", 0.375, 0.125, 0.2244], ["Si", 0.125, 0.875, 0.2244], ["Si", 0.375, 0.625, 0.2244], ["Si", 0.625, 0.375, 0.2244], ["Si", 0.875, 0.125, 0.2244], ["Si", 0.625, 0.875, 0.2244], ["Si", 0.875, 0.625, 0.2244], ["Si", 0.0, 0.25, 0.1795], ["Si", 0.25, 0.0, 0.1795], ["Si", 0.0, 0.75, 0.1795], ["Si", 0.25, 0.5, 0.1795], ["Si", 0.5, 0.25, 0.1795], ["Si", 0.75, 0.0, 0.1795], ["Si", 0.5, 0.75, 0.1795], ["Si", 0.75, 0.5, 0.1795], ["Si", 0.125, 0.125, 0.1346], ["Si", 0.375, 0.375, 0.1346], ["Si", 0.125, 0.625, 0.1346], ["Si", 0.375, 0.875, 0.1346], ["Si", 0.625, 0.125, 0.1346], ["Si", 0.875, 0.375, 0.1346], ["Si", 0.625, 0.625, 0.1346], ["Si", 0.875, 0.875, 0.1346], ["Si", 0.003, 0.0005, 0.0869], ["Si", 0.2517, 0.2473, 0.0862], ["Si", 0.0005, 0.4992, 0.0874], ["Si", 0.2441, 0.7588, 0.09], ["Si", 0.4925, 0.0019, 0.0863], ["Si", 0.7573, 0.2452, 0.0918], ["Si", 0.5045, 0.495, 0.092], ["Si", 0.7515, 0.7519, 0.0899], ["Si", 0.1195, 0.3652, 0.0407], ["Si", 0.3734, 0.1295, 0.0342], ["Si", 0.1325, 0.8858, 0.0374], ["Si", 0.3705, 0.6216, 0.0536], ["Si", 0.6346, 0.3696, 0.0492], ["Si", 0.8795, 0.1304, 0.0429], ["Si", 0.6243, 0.8716, 0.0457], ["Si", 0.8773, 0.6354, 0.0424], ["Si", 0.9955, 0.2439, 0.989], ["Si", 0.2162, 0.0358, 0.9823], ["Si", 0.0278, 0.7354, 0.9967], ["Si", 0.2398, 0.5157, 0.0067], ["Si", 0.537, 0.2407, 0.9984], ["Si", 0.7329, 0.0193, 0.0043], ["Si", 0.501, 0.7263, 0.0083], ["Si", 0.7792, 0.4754, 0.0055], ["O", 0.3172, 0.7785, 0.7743], ["N", 0.7618, 0.5241, 0.5618], ["O", 0.1263, 0.41, 0.8092], ["O", 0.8186, 0.962, 0.6446], ["Al", 0.8821, 0.4284, 0.9281], ["O", 0.2102, 0.9537, 0.5569], ["Hf", 0.8646, 0.3767, 0.5343], ["O", 0.7304, 0.4732, 0.9521], ["O", 0.4367, 0.6122, 0.8178], ["O", 0.9105, 0.4098, 0.9888], ["O", 0.0734, 0.6449, 0.7373], ["O", 0.4036, 0.3082, 0.7168], ["Al", 0.3775, 0.678, 0.7278], ["Al", 0.0784, 0.5765, 0.5312], ["N", 0.9847, 0.7406, 0.8353], ["Hf", 0.5406, 0.3304, 0.763], ["O", 0.842, 0.4932, 0.8743], ["Al", 0.5697, 0.8717, 0.709], ["O", 0.5619, 0.6187, 0.9792], ["N", 0.2437, 0.7232, 0.8966], ["O", 0.1049, 0.1346, 0.9779], ["N", 0.6346, 0.1284, 0.98], ["O", 0.004, 0.7782, 0.9448], ["O", 0.6669, 0.0412, 0.5708], ["Al", 0.5614, 0.4853, 0.9467], ["O", 0.6092, 0.1789, 0.731], ["O", 0.295, 0.78, 0.4969], ["Al", 0.1889, 0.5837, 0.9279], ["N", 0.8108, 0.6692, 0.7213], ["O", 0.7974, 0.3165, 0.4803], ["Al", 0.2642, 0.4826, 0.7932], ["Hf", 0.4676, 0.146, 0.6838], ["O", 0.3062, 0.0589, 0.6611], ["O", 0.0766, 0.1174, 0.6794], ["Hf", 0.6041, 0.8813, 0.6035], ["Al", 0.901, 0.1412, 0.885], ["N", 0.9461, 0.2561, 0.9309], ["N", 0.9659, 0.876, 0.7521], ["O", 0.7437, 0.6898, 0.4939], ["O", 0.1848, 0.3236, 0.6772], ["O", 0.5346, 0.7315, 0.7449], ["O", 0.5198, 0.5182, 0.894], ["O", 0.6913, 0.7537, 0.5687], ["O", 0.5919, 0.7703, 0.6608], ["O", 0.6267, 0.4011, 0.8203], ["Al", 0.6044, 0.1687, 0.5372], ["Hf", 0.6419, 0.5993, 0.6934], ["O", 0.5822, 0.0134, 0.6613], ["O", 0.9836, 0.9977, 0.5821], ["Hf", 0.9718, 0.2735, 0.686], ["N", 0.2436, 0.9868, 0.9247], ["O", 0.2042, 0.2385, 0.8799], ["O", 0.206, 0.4847, 0.5518], ["O", 0.7124, 0.493, 0.6467], ["Al", 0.7512, 0.506, 0.827], ["O", 0.8921, 0.6975, 0.632], ["Al", 0.8652, 0.5364, 0.6195], ["O", 0.5066, 0.3386, 0.9597], ["O", 0.5105, 0.5531, 0.5864], ["O", 0.287, 0.5034, 0.6386], ["N", 0.2203, 0.2152, 0.5], ["Hf", 0.8965, 0.8203, 0.6796], ["Hf", 0.6046, 0.3916, 0.5997], ["O", 0.4508, 0.9893, 0.5055], ["O", 0.4547, 0.9738, 0.7303], ["Hf", 0.8376, 0.1039, 0.5932], ["Hf", 0.0431, 0.0424, 0.7421], ["Al", 0.6167, 0.6122, 0.5408], ["Al", 0.2338, 0.9089, 0.6794], ["Al", 0.5529, 0.7299, 0.8081], ["O", 0.8693, 0.8753, 0.4634], ["O", 0.9879, 0.4845, 0.5793], ["O", 0.8276, 0.2011, 0.6504], ["Al", 0.3248, 0.4381, 0.6911], ["O", 0.1091, 0.1369, 0.7927], ["N", 0.6226, 0.1397, 0.4777], ["N", 0.367, 0.3831, 0.4713], ["O", 0.2083, 0.9517, 0.7365], ["O", 0.4539, 0.574, 0.6841], ["Al", 0.201, 0.1785, 0.6474], ["N", 0.0636, 0.4846, 0.9041], ["O", 0.4908, 0.2808, 0.5548], ["O", 0.5345, 0.5509, 0.497], ["N", 0.7339, 0.9047, 0.725], ["O", 0.8855, 0.5067, 0.7929], ["N", 0.3841, 0.0495, 0.82], ["Al", 0.0731, 0.3157, 0.8945], ["Al", 0.4905, 0.4724, 0.843], ["Al", 0.671, 0.0515, 0.9282], ["O", 0.0821, 0.8683, 0.6598], ["O", 0.4133, 0.8138, 0.9764], ["O", 0.0221, 0.0454, 0.4906], ["Hf", 0.7433, 0.0722, 0.6969], ["O", 0.7392, 0.0965, 0.877], ["O", 0.5315, 0.2722, 0.6427], ["Hf", 0.5491, 0.9934, 0.843], ["O", 0.3295, 0.7768, 0.6817], ["O", 0.3927, 0.3851, 0.8069], ["N", 0.9657, 0.4506, 0.6631], ["O", 0.6274, 0.4583, 0.7349], ["Hf", 0.1075, 0.7768, 0.7828], ["O", 0.1343, 0.6247, 0.9853], ["O", 0.2958, 0.4943, 0.9571], ["O", 0.985, 0.4772, 0.4949], ["O", 0.8863, 0.1357, 0.7317], ["O", 0.1332, 0.6197, 0.4694], ["O", 0.7203, 0.268, 0.5668], ["N", 0.192, 0.2479, 0.593], ["Hf", 0.801, 0.7932, 0.7759], ["Hf", 0.1096, 0.1147, 0.5412], ["Hf", 0.3755, 0.8567, 0.9181], ["N", 0.441, 0.8281, 0.5838], ["Hf", 0.012, 0.5497, 0.8427], ["O", 0.9506, 0.2222, 0.559], ["Al", 0.8313, 0.6909, 0.5438], ["O", 0.1926, 0.8851, 0.8322], ["O", 0.2948, 0.5322, 0.7389], ["O", 0.9821, 0.341, 0.7459], ["Al", 0.3523, 0.8871, 0.5349], ["Hf", 0.318, 0.3381, 0.535], ["O", 0.534, 0.9787, 0.907], ["N", 0.9951, 0.7198, 0.5445], ["O", 0.9599, 0.2622, 0.8479], ["O", 0.6468, 0.8759, 0.8073], ["Al", 0.3145, 0.7215, 0.8379], ["Al", 0.3436, 0.9477, 0.7718], ["Hf", 0.2142, 0.0745, 0.8589], ["Hf", 0.1371, 0.4231, 0.6142], ["Hf", 0.0695, 0.8408, 0.8884], ["Al", 0.0355, 0.2827, 0.7977], ["O", 0.7806, 0.9624, 0.9563], ["O", 0.6951, 0.6527, 0.8129], ["O", 0.2165, 0.715, 0.6004], ["O", 0.0176, 0.022, 0.876], ["Hf", 0.3815, 0.6754, 0.6223], ["O", 0.4549, 0.8183, 0.8502], ["Hf", 0.0825, 0.8323, 0.5863], ["Hf", 0.9435, 0.5315, 0.7281], ["O", 0.1958, 0.618, 0.8179]]}, "definitions": "The barrier for holes is the channel's valence edge less the insulator's, and that for electrons is the insulator's conduction edge less the channel's. By our own rule, the glass's valence edge passes over one filled level for every 20 anions, which in oxides usually puts it 0.2 to 0.7 eV under the highest, and with nitrogen can put it further. Its conduction edge passes over up to as many empty levels that are spread over fewer than ten atoms.", "run_times": ["r²SCAN and HSE06 on the channel's crystal in our DFT code (8 atoms): 26 s on 16 vCPUs (Intel Xeon).", "melt, quench and vibrations of the glass with PET-MAD, 6 runs (114 atoms): 3,104 to 4,281 s each on 4 vCPUs (AMD EPYC).", "r²SCAN relaxation of the glass in our DFT code, 6 runs (114 atoms): 205 to 747 s each on 16 vCPUs (Intel Xeon).", "levels of the glass in our DFT code, once with HSE06 and twice with dielectric-dependent PBE0, 6 runs (114 atoms): 409 to 640 s each on 16 vCPUs (AMD EPYC).", "melt and quench of the insulator on the channel with PET-MAD, 10 runs (227 atoms): 596 to 2,962 s each on 16 vCPUs (AMD EPYC, Intel Xeon).", "r²SCAN relaxation of the stack in our DFT code, 10 runs (227 atoms): 126 to 429 s each on 16 vCPUs (AMD EPYC, Intel Xeon)."]}